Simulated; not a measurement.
{"formula": "GdBiO2I2", "space_group": "P4mm", "property": "orbital make-up of the electronic states", "method": {"name": "r²SCAN+rVV10, with Löwdin's projections of the states", "program": "our DFT code", "known_error": "In our tests on 61 crystals, our DFT code and VASP agreed within 0.05 eV on a centre and 1 point on a share nine times in ten, but another choice of orbitals often changes a share by 10 to 60% of itself, and typically moves a centre by 0.1 eV, or by 0.3 for an early metal's d and 0.7 for a metal's p."}, "notes": ["Our DFT code projects the states on free atoms' orbitals, made orthogonal by Löwdin's method, and our own script averages over energy, so counts and shares are approximate.", "A shell's centre is the mean energy of the middle 80% of its filled states, over all its element's atoms, and its marks are the means around their 10% and 90% points. Its count includes its share of the bonds, so a formally empty shell has one too.", "What a shell has below the lowest energy that is counted, as in the 2s bands of N, O and F, is left out, so its count can be short.", "r²SCAN puts Gd's filled 4f states about 3 eV too high, and its empty ones too low.", "Energies are from the valence-band top, and states are counted down to −12 eV, or −17 for Bi 6s. A shell may have gaps between its marks, so its centre is a mean and needn't be a level. Weight in a distant band can pull a mark far out, and the centre too.", "The shares of the highest filled and the lowest empty state are means over any states that are degenerate with them. Those within 0.3 eV can differ, since a flatter band nearby can outweigh that state.", "The rest of the states lies in shells that aren't named, such as most elements' outer s, or in no orbital, as between the atoms. Most metals' empty p shells aren't projected on, so their neighbours' counts and shares take in part of that weight.", "The d shell of Gd is wide enough to take in part of the neighbours' states, so its weight in the filled states can be too high.", "These states are calculated without spin–orbit coupling, which would split Bi 6p, Gd 4f and I 5p.", "The remaining notes are on the crystal's structure and ground state.", "Without spin–orbit coupling, a wide gap in r²SCAN+rVV10 of an oxide of Bi is typically within about 10% of the measured edge of absorption.", "With spin–orbit coupling a gap in r²SCAN+rVV10 is usually too narrow, so it needn't be nearer the real one than the gap without.", "r²SCAN+rVV10 can choose the wrong magnetic order, or give one to a crystal that really has none."], "values": {"filled_shells": {"Gd 5d": {"electrons_per_atom": 1.4, "centre_eV": -3.27, "lower_mark_eV": -7.2, "upper_mark_eV": -1.3}, "Gd 4f": {"electrons_per_atom": 7.1, "centre_eV": -3.83, "lower_mark_eV": -4.1, "upper_mark_eV": -3.3}, "Bi 6s": {"electrons_per_atom": 1.8, "centre_eV": -8.98, "lower_mark_eV": -10.8, "upper_mark_eV": -1.7}, "Bi 6p": {"electrons_per_atom": 1.5, "centre_eV": -3.98, "lower_mark_eV": -6.1, "upper_mark_eV": -1.6}, "O 2p": {"electrons_per_atom": 4.9, "centre_eV": -3.2, "lower_mark_eV": -5.1, "upper_mark_eV": -1.5}, "I 5p": {"electrons_per_atom": 5.3, "centre_eV": -1.52, "lower_mark_eV": -3.2, "upper_mark_eV": -0.5}}, "shares_within_0.3_eV_of_the_valence_band_top_percent": {"I 5p": 91, "O 2p": 4, "Bi 6s": 2, "Bi 6p": 1, "the rest": 1}, "shares_within_0.3_eV_of_the_conduction_band_bottom_percent": {"Bi 6p": 73, "I 5p": 9, "Gd 5d": 2, "O 2p": 1, "the rest": 14}, "shares_of_the_highest_filled_state_percent": {"I 5p": 99, "the rest": 1}, "shares_of_the_lowest_empty_state_percent": {"Bi 6p": 77, "I 5p": 5, "Gd 5d": 2, "the rest": 16}}, "structure": {"cell": {"a": 3.977, "c": 9.212}, "sites": [["Gd", "1a", 0, 0, 0], ["Bi", "1b", 0.5, 0.5, 0.2542], ["O", "2c", 0.5, 0, 0.1226], ["I", "1a", 0, 0, 0.4579], ["I", "1b", 0.5, 0.5, 0.8003]], "relaxed_in": "r²SCAN+rVV10", "starting_structure": "a calculated one from the Open Quantum Materials Database"}, "ground_state": {"method": "r²SCAN+rVV10", "program": "our DFT code", "energy_above_hull_meV_per_atom": 12, "magnetic_order": "antiferromagnetic"}, "run_times": {"this_property": ["Our DFT code, r²SCAN+rVV10 single point with density of states (12 atoms, 75 k-points, 600-point k-mesh for the density of states, spin-polarised): 24 s on 16 vCPUs (AMD EPYC)."]}}